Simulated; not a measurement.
{"formula": "CaPu2F7", "space_group": "R-3m", "property": "relaxed structure and formation energy", "method": {"name": "r²SCAN", "program": "dft", "known_error": "On compounds of Pa to Cm in our tests, with or without rVV10, it missed over 50 measured formation enthalpies by 0.07 to 0.08 eV per atom and 147 volumes by 2.2% on average."}, "notes": ["A learned potential took the relaxation's first steps, and DFT finished it. No distortion of lower symmetry was looked for, except any that an order of spins or orbitals brings, so the crystal may be unstable against one.", "The values with spin–orbit coupling rest on a further run, with no atom moved and the spins started along c. All the others leave it out. With Pa to Cm we haven't tested the coupling's effect on the formation energy against measurement, and it can differ much between functionals and between programs.", "The hull is built from a list of measured and predicted phases of these elements, in the same method. Most of those were relaxed by a learned potential and then loosely by DFT, which in a few left the potential's cell as it was.", "In our tests the cohesive energies of Th to Cm missed by up to 1 eV per atom.", "The density takes Pu's mass number as 244.", "The states at the Fermi level are averaged over about 0.1 eV.", "A label such as F1 counts that element's sites, in the structure's order.", "The formation energy is relative to fcc Ca, distorted δ-Pu (not its usual form, antiferromagnetic in r²SCAN, unlike the real metal) and F₂ molecules.", "Our list of phases has no other structure of this formula, so none was compared.", "A partly filled 5f shell has several states in r²SCAN, and a calculation can end in one that is up to 0.1 eV per atom above the lowest, with another gap and another ranking of the magnetic orders. In our tests, r²SCAN's volumes for metals with moments on plutonium ran from 6% too small to 10% too large.", "The moments on plutonium are the spins alone, without the orbital moment, which opposes the spin and is usually as large or larger. The real moments on plutonium, and their order, may be quite different, and in many such metals they vanish. With five 5f electrons plutonium's real moment is about 1 μB at most, and with six it is zero, so a larger spin here doesn't mean a larger real moment.", "Plutonium has no stable isotope, so this crystal is radioactive.", "DFT can miss strong correlation in the 5f bands of plutonium, so the real states at the Fermi level may be quite different.", "Without a U, r²SCAN can turn an insulating oxide or halide with moments into a metal.", "r²SCAN can give a metal moments that are too large, or that the real one lacks, and can choose the wrong order."], "caution": "Some of these results are doubtful; see the notes after them.", "structure": {"cell": {"a": 4.101, "c": 33.146}, "sites": [["Ca", "3a", 0, 0, 0], ["Pu", "6c", 0, 0, 0.4309], ["F", "3b", 0, 0, 0.5], ["F", "6c", 0, 0, 0.0688], ["F", "6c", 0, 0, 0.2239], ["F", "6c", 0, 0, 0.3547]], "relaxed_in": "r²SCAN", "before_relaxation": {"source": "a calculated one from the Alexandria database", "space_group": "R-3m", "cell": {"a": 4.117, "c": 33.502}, "sites": [["Ca", "3a", 0, 0, 0], ["Pu", "6c", 0, 0, 0.4314], ["F", "3b", 0, 0, 0.5], ["F", "6c", 0, 0, 0.0691], ["F", "6c", 0, 0, 0.2226], ["F", "6c", 0, 0, 0.3552]]}}, "values": {"formation_energy_eV_per_atom": -4.007, "energy_above_hull_meV_per_atom": 63, "cohesive_energy_eV_per_atom": 5.48, "band_gap_eV": 0.0, "states_at_fermi_level_per_eV_per_atom": 0.87, "unenhanced_sommerfeld_coefficient_mJ_per_K2_per_mol_of_atoms": 2.05, "density_g_per_cm3": 6.82, "volume_Å3_per_atom": 16.09, "magnetic_order": "ferromagnetic", "kind_of_order_is_decided_in_this_method": false, "net_moment_μB_per_formula_unit": 11.0, "formation_energy_with_spin_orbit_eV_per_atom": -3.952, "band_gap_with_spin_orbit_eV": 0.0, "states_at_fermi_level_with_spin_orbit_per_eV_per_atom": 0.78, "dimensions_of_bonding": 3, "is_polar": false, "nearest_neighbours_Å": {"Ca–F": 2.28, "Pu–F": 2.29}, "neighbours": {"Ca": "8 F (2 at 2.28 and 6 at 2.47 Å) [CaF₈ cube]", "Pu": "8 F at 2.29 to 2.55 Å [PuF₈ cube]", "F1": "2 Pu at 2.29 Å (180° apart)", "F2": "1 Ca at 2.28 Å and 3 Pu at 2.55 Å", "F3": "3 Pu at 2.40 Å", "F4": "3 Ca at 2.47 Å and 1 Pu at 2.53 Å"}, "lowest_mixture_of_other_formulas": [{"formula": "PuF3", "space_group": "P6_3cm", "share_of_atoms": 0.667, "formation_energy_eV_per_atom": -4.194, "structure_is_by_analogy": true}, {"formula": "CaF2", "space_group": "Fm-3m", "share_of_atoms": 0.3, "formation_energy_eV_per_atom": -4.245, "structure_is_from": "the Materials Project"}, {"formula": "Pu", "space_group": "C2/m", "share_of_atoms": 0.033, "formation_energy_eV_per_atom": -0.025, "lies_below_the_elements_reference": true, "structure_is_from": "the Materials Project"}], "energy_above_that_mixture_meV_per_atom": 63}, "notes_on_the_results": {"notes": ["Through its 8 F, Ca shares edges with 6 Ca and 6 Pu. Through its 8 F, Pu shares edges with 3 Ca and 6 Pu, and a corner with 1 Pu.", "The magnetic order is undecided, since the lowest states are too close to rank with confidence."]}, "run_times": {"relaxation_and_ground_state": ["The learned potential PET-OMat, first guess at the structure, which DFT may not use (10 atoms): 7 s on 4 vCPUs (AMD EPYC).", "r²SCAN single point, 11 runs (10 atoms, spin-polarised): from 23 s to 64 s (both of those: 121 k-points, light settings) on 4 vCPUs (Intel Xeon), summing to 7.2 min.", "r²SCAN single point, 10 runs (spin-polarised): from 16 s (20 atoms, 100 k-points, light settings) to 62 s (40 atoms, 64 k-points, light settings) on 16 vCPUs (Intel Xeon), summing to 4.4 min.", "r²SCAN relaxation (10 atoms, 338 k-points, spin-polarised, 5 steps): 83 s on 16 vCPUs (Intel Xeon).", "r²SCAN single point with band energies, 2 runs (10 atoms, 722 k-points, spin-polarised): 24 s (bands at 28 k-points) and 60 s (bands at 140 k-points) on 16 vCPUs (Intel Xeon).", "r²SCAN single point with density of states (10 atoms, 121 k-points, 968-point k-mesh for the density of states, spin-polarised): 14 s on 16 vCPUs (Intel Xeon).", "r²SCAN+SOC single point with density of states (10 atoms, 121 k-points, 968-point k-mesh for the density of states): 95 s on 16 vCPUs (Intel Xeon).", "Together these used 2.9 vCPU-hours."]}}